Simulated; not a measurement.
{"formula": "Na4DyPu3S8", "space_group": "R-3m", "property": "relaxed structure and formation energy", "method": {"name": "r²SCAN", "program": "our DFT code", "known_error": "On compounds of Pa to Cm in our tests, with or without rVV10, it missed over 50 measured formation enthalpies by 0.07 to 0.08 eV per atom and 147 volumes by 2.2% on average."}, "notes": ["A learned potential took the relaxation's first steps, and DFT finished it. No distortion of lower symmetry was looked for, except any that an order of spins or orbitals brings, so the crystal may be unstable against one.", "The values with spin–orbit coupling rest on a further run, with no atom moved and the spins started along c. All the others leave it out.", "The hull is built from a list of measured and predicted phases of these elements, in the same method. Most of those were relaxed by a learned potential and then loosely by DFT, which in a few left the potential's cell as it was.", "The density takes Pu's mass number as 244.", "A label such as Na1 counts that element's sites, in the structure's order.", "Our list of phases has no other structure of this formula, so none was compared.", "Dy is calculated as trivalent, with its 4f electrons held in the core, so their moment and levels are left out. Its PAW file is pslibrary's, regenerated with an added f projector that was set by agreement with VASP.", "Holding 4f in the core leaves false steps in formation energy from one lanthanide to the next. The energy above the hull mostly cancels these steps. A frozen 4f shell overstates the lanthanides' contraction. In our r²SCAN tests against measured cells, insulators' volumes were typically 2% too large with Pr or Nd and 1 to 2% too small with Dy to Tm, against 0.5% too large with Y, La or Lu.", "A partly filled 5f shell has several states in r²SCAN, and a calculation can end in one that is up to 0.1 eV per atom above the lowest, with another gap and another ranking of the magnetic orders.", "The moments on plutonium are the spins alone, without the orbital moment, which opposes the spin and is usually as large or larger. The real moments on plutonium, and their order, may be quite different, or they may vanish. With five 5f electrons plutonium's real moment is about 1 μB at most, and with six it is zero, so a larger spin here doesn't mean a larger real moment.", "Plutonium has no stable isotope, so this crystal is radioactive.", "Whether the band gap is direct is left open, since the calculated cell is nearly 4 copies of a smaller one, whose bands it folds together. r²SCAN puts the filled 5f levels of plutonium too high and the empty ones too low, so the real gap may be much wider than r²SCAN's.", "The formation energy isn't corrected for spin–orbit coupling.", "With spin–orbit coupling a gap in r²SCAN is usually too narrow, so it needn't be nearer the real one than the gap without.", "Its values with spin–orbit coupling are our DFT code's without it, plus the changes that VASP finds in r²SCAN, since our DFT code can't add it with our PAW files that hold 4f electrons in the core.", "r²SCAN can choose the wrong magnetic order, or give one to a crystal that really has none."], "caution": "Some of these results are doubtful; see the notes after them.", "values": {"formation_energy_eV_per_atom": -1.995, "energy_above_hull_meV_per_atom": 0, "band_gap_eV": 0.77, "density_g_per_cm3": 5.49, "volume_Å3_per_atom": 23.52, "magnetic_order_without_4f_moments": "ferromagnetic", "kind_of_order_is_decided_in_this_method": false, "net_moment_without_4f_moments_μB_per_formula_unit": 15.0, "band_gap_with_spin_orbit_eV": 0.61, "dimensions_of_bonding": 3, "is_polar": false, "nearest_neighbours_Å": {"Dy–S": 2.76, "Pu–S": 2.8, "Na–S": 2.93}, "neighbours": {"Na1": "6 S at 2.97 Å [NaS₆ octahedron]", "Na2": "6 S at 2.93 Å [NaS₆ octahedron, angles 86 to 94°]", "Dy": "6 S at 2.76 Å [DyS₆ octahedron]", "Pu": "6 S at 2.80 Å [PuS₆ octahedron, angles 85 to 95°]", "S1": "3 Pu at 2.80 Å and 3 Na at 2.93 Å", "S2": "1 Dy at 2.76 Å, 2 Pu at 2.80 Å and 3 Na (2 at 2.93 and 1 at 2.97 Å)"}, "lowest_mixture_of_other_formulas": [{"formula": "NaPuS2", "space_group": "R-3m", "share_of_atoms": 0.75, "formation_energy_eV_per_atom": -1.938, "structure_is_by_analogy": true}, {"formula": "NaDyS2", "space_group": "R-3m", "share_of_atoms": 0.25, "formation_energy_eV_per_atom": -2.148, "structure_is_from": "the Materials Project"}], "energy_above_that_mixture_meV_per_atom": -4}, "structure": {"cell": {"a": 8.115, "c": 19.794}, "sites": [["Na", "3a", 0, 0, 0], ["Na", "9e", 0.5, 0, 0], ["Dy", "3b", 0, 0, 0.5], ["Pu", "9d", 0.5, 0, 0.5], ["S", "6c", 0, 0, 0.2441], ["S", "18h", 0.1641, 0.8359, 0.5765]], "relaxed_in": "r²SCAN", "before_relaxation": {"source": "a calculated one from the Alexandria database", "space_group": "R-3m", "cell": {"a": 8.062, "c": 19.886}, "sites": [["Na", "3a", 0, 0, 0], ["Na", "9e", 0.5, 0, 0], ["Dy", "3b", 0, 0, 0.5], ["Pu", "9d", 0.5, 0, 0.5], ["S", "6c", 0, 0, 0.2413], ["S", "18h", 0.1656, 0.8344, 0.5757]]}}, "notes_on_the_results": {"notes": ["Through its 6 S, Na1 shares edges with 6 Na and 6 Pu, and corners with 6 Dy. Through its 6 S, Na2 shares edges with 6 Na, 2 Dy and 4 Pu, and corners with 6 Pu. Through its 6 S, Dy shares edges with 6 Na and 6 Pu, and corners with 6 Na. Through its 6 S, Pu shares edges with 6 Na, 2 Dy and 4 Pu, and corners with 6 Na.", "The formation energy is relative to bcc Na, hcp Dy (taken without spin, though weak 5d moments would lower that metal by about 20 meV per atom in r²SCAN with 4f frozen), distorted δ-Pu (not its usual form, antiferromagnetic in r²SCAN, unlike the real metal) and orthorhombic S₈.", "The magnetic order is undecided, since the lowest states are too close to rank with confidence.", "In VASP's r²SCAN, the gap with spin–orbit coupling is 0.61 eV, against 0.73 eV without it. Spin–orbit coupling changes the gap by at most a third, and on average narrows the direct gaps by under a third of the least one, so the bands are taken not to be inverted by it. Its band edges weren't searched for again with spin–orbit coupling, so its gap with that may be too wide."]}, "run_times": {"relaxation_and_ground_state": ["The learned potential PET-OMat, first guess at the structure, which DFT may not use (16 atoms): 6 s on 4 vCPUs (Intel Xeon).", "Our DFT code, r²SCAN single point, 5 runs (16 atoms, spin-polarised): from 33 s to 97 s (both of those: 3×3×3 k-mesh, light settings) on 4 vCPUs (Intel Xeon), summing to 5.1 min.", "Our DFT code, r²SCAN single point, 8 runs (spin-polarised): from 16 s (16 atoms, 128 k-points) to 3.2 min (32 atoms, 32 k-points, light settings) on 16 vCPUs (Intel Xeon), summing to 13 min.", "Our DFT code, r²SCAN single point (64 atoms, 16 k-points, spin-polarised, light settings): 8.4 min on 32 vCPUs (Intel Xeon).", "Our DFT code, r²SCAN relaxation (16 atoms, 4×4×4 k-mesh, spin-polarised, 6 steps): 2.2 min on 16 vCPUs (Intel Xeon).", "Our DFT code, r²SCAN single point with band energies, 2 runs (16 atoms, 128 k-points, spin-polarised): 28 s (bands at 32 k-points) and 51 s (bands at 61 k-points) on 16 vCPUs (Intel Xeon)."]}}